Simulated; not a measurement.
{"formula": "AgCr3O8", "space_group": "C2/m", "property": "band gap and magnetic moments under pressure", "method": {"name": "r²SCAN+U (U = 1 eV on Cr), from cells of slightly less and more volume with the shape and atoms relaxed, at 0 K", "program": "dft", "known_error": "In our tests of r²SCAN on nine mostly stiff crystals without moments, the gap's dE/d ln V was on average 1.0 eV from the measured one and its dE/dP 7 meV per GPa, though a soft crystal's error per GPa can be many times that, and those tests say nothing of a magnet's slopes."}, "notes": ["The remaining notes are on the crystal's structure and ground state.", "In our tests on oxides, the gap in r²SCAN with a U missed measured ones by 0.5 eV on average, and was about as often too wide as too narrow.", "r²SCAN+U can choose the wrong magnetic order, or give one to a crystal that really has none."], "values": {"gap_slope_with_pressure_meV_per_GPa": -47.4, "gap_slope_with_log_volume_eV": 2.0, "least_direct_gap_slope_with_log_volume_eV": 2.06, "log_moment_slope_with_log_volume": -0.03, "hydrostatic_bulk_modulus_GPa": 42.2}, "structure": {"cell": {"a": 8.457, "b": 5.49, "c": 6.89, "beta": 92.21}, "sites": [["Ag", "2a", 0, 0, 0], ["Cr", "2c", 0, 0, 0.5], ["Cr", "4i", 0.3524, 0, 0.2784], ["O", "4i", 0.2248, 0, 0.4511], ["O", "4i", 0.261, 0, 0.0707], ["O", "8j", 0.0348, 0.2481, 0.7036]], "relaxed_in": "r²SCAN+U (U = 1 eV on Cr)", "starting_structure": "a calculated one from the Materials Project"}, "ground_state": {"method": "r²SCAN+U", "program": "dft", "energy_above_hull_meV_per_atom": 0, "band_gap_eV": 1.39, "magnetic_order": "antiferromagnetic"}, "notes_on_the_results": {"notes": ["With 2% less and more volume (steps of 0.02 in ln V), and the shape and atoms relaxed, in the same magnetic order, the pressure changes by +0.91 and −0.77 GPa, which is a bulk modulus of 42.2 GPa. Each 1% of volume changes a by 0.36%, b by −0.01% and c by 0.67%, and the angles too.", "The r²SCAN+U gap changes by −37 meV when squeezed and by +43 meV when stretched, so dE/d ln V is 2.00 eV and dE/dP is −47.4 meV per GPa.", "The least direct gap changes by −39 meV when squeezed and by +44 meV when stretched, so its dE/d ln V is 2.06 eV and its dE/dP is −49.0 meV per GPa.", "The integral of the spin density's size, which is 0.27 μB per atom, changes by +0.04% when squeezed and by −0.06% when stretched, so d ln m/d ln V is −0.03."]}, "run_times": {"this_property": ["r²SCAN+U relaxation in a fixed cell, 11 runs (24 atoms, 140 k-points, spin-polarised): from 66 s (2 steps) to 2.5 min (6 steps) on 16 vCPUs (AMD EPYC), summing to 20 min.", "r²SCAN+U single point with band energies, 3 runs (24 atoms, 140 k-points, bands at 89 k-points, spin-polarised): 52 to 59 s each on 16 vCPUs (AMD EPYC), summing to 2.8 min.", "Together these used 5.9 vCPU-hours."]}}